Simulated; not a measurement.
{"formula": "YPd3", "space_group": "I4/mmm", "property": "optical response and colour of a metal", "method": {"name": "r²SCAN", "program": "dft", "known_error": "In our tests on 21 metals, its reflectance near 633 nm missed the measured one by 4 percentage points in the median, but by 19 to 28 in copper, TiN and AuAl₂, and in an earlier test by 38 in VN."}, "notes": ["The spectrum is that of independent particles, without local fields or spin–orbit coupling. The free electrons' damping isn't calculated, but taken as 0.1 eV. The transitions between bands are smeared by 0.1 eV, and their lifetimes, which would smooth peaks and dips, are left out.", "A reflectance is a flat surface's at normal incidence, and the colour is that of its mirror reflection in daylight. They and ε are means over polarisations. The film is free-standing and has that mean ε, and the sunlight is AM1.5G. The sphere is far smaller than the wavelength, and a value for a range is a mean over photon energy. The dip is the lowest clear local minimum from 390 to 750 nm, and its place is only rough.", "The lowest plasmon is taken as the first energy at which ε₁ rises through zero with an ε₂ under 2, or under 5 if that zero is sharp. The strongest peak of energy loss can lie far higher. Over 8 eV ε₁ often grazes zero, so the plasmon can be many eV wide, and another zero could have counted. Its energy hasn't been tested against measurement."], "structure": {"cell": {"a": 4.126, "c": 16.221}, "sites": [["Y", "4e", 0, 0, 0.1253], ["Pd", "4c", 0, 0.5, 0], ["Pd", "4d", 0, 0.5, 0.25], ["Pd", "4e", 0, 0, 0.3755]], "relaxed_in": "r²SCAN", "starting_structure": "a calculated one from the Alexandria database"}, "values": {"unscreened_plasma_energy_of_free_electrons_eV": 3.65, "polarisation_of_plasmon_and_onset": "none, as they are those of the mean ε", "lowest_plasmon_eV": 9.62, "interband_onset_eV": null, "reflectance_percent": {"450 nm": 51, "550 nm": 50, "633 nm": 49, "650 nm": 48}, "permittivity_at_633_nm": {"ε1": 12, "ε2": 20}, "dip_in_reflectance": {"wavelength_nm": 700, "reflectance_percent": 47}, "interband_ε2": {"0.5 eV": 22, "0.75 eV": 15, "1 eV": 14, "1.25 eV": 23, "1.5 eV": 17, "2 eV": 20, "3 eV": 19, "5 eV": 8.8}, "colour_CIELAB": {"L*": 76, "a*": -1, "b*": -1, "C*": 1}, "sunlight_absorbed_by_an_opaque_piece_percent": 49, "daylight_through_a_10_nm_film_percent": 20, "width_of_hyperbolic_range_eV": 0.0, "absorption_of_a_small_sphere_in_water_um2_per_um3": {"400 to 700 nm": 11, "700 to 1350 nm": 5.0}, "mean_interband_ε2_from_800_to_2500_nm": 18}, "ground_state": {"method": "r²SCAN", "program": "dft", "energy_above_hull_meV_per_atom": 44, "magnetic_order": "none"}, "notes_on_the_results": {"notes": ["The free electrons' plasma energy is 3.65 eV (3.6 across c and 3.7 along c). The mean ε₁ first rises through zero at 0.83 eV, but with an ε₂ of 17 that is too damped to count as a plasmon. The lowest zero that is sharp, or has little loss, is the plasmon at 9.62 eV.", "Up to 8 eV, the mean ε₂ of the transitions between bands has local peaks of 24 at 1.3 eV and 21 at 2.2 eV. It is already over 1 at 0.3 eV, the lowest energy that is looked at, so no onset is given. A clear window, in which it stays under 1 just above the plasmon, is looked for only where the plasmon lies under 5 eV.", "At 633 nm, depending on the polarisation, it reflects 50% across c and 45% along c, a contrast of 5 points.", "Between 0.5 and 5 eV, a small sphere of it in water absorbs with its most prominent peak at 0.84 eV, where its cross-section for each volume is 5.6 μm² per μm³ and ε is −0.46 + 13i for the polarisation that absorbs most. By 5 eV that cross-section has risen further, to 61. The sphere's plasmon needs ε₁ near −3.5 and a small ε₂.", "From 1.36 eV to 1.70 eV, ε₁ is negative for one polarisation and positive for another, and that is the widest of several such stretches. But to count as hyperbolic it has to be larger in size than ε₂ in both, and no such range is 0.05 eV wide. Within that stretch it comes nearest at 1.52 eV, where ε is 12 + 14i across c and −4.7 + 24i along c.", "The remaining notes are on the crystal's structure and ground state.", "The crystal lies 44 meV per atom above another structure of this formula, a measured one (COD 1522384) in space group Pm-3m."]}, "run_times": {"this_property": ["r²SCAN single point with independent-particle optics (8 atoms, 512 k-points, 148 bands, k·p interpolation between the k-points): 2.5 min on 4 vCPUs (Intel Xeon)."]}}